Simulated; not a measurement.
{"formula": "SrCa3V4O12", "space_group": "Pm", "property": "band gap and magnetic moments under pressure", "method": {"name": "r²SCAN+U (U = 1 eV on V), from cells of slightly less and more volume with the shape and atoms relaxed, at 0 K", "program": "dft", "known_error": "In our tests of r²SCAN on nine mostly stiff crystals without moments, the gap's dE/d ln V was on average 1.0 eV from the measured one and its dE/dP 7 meV per GPa, though a soft crystal's error per GPa can be many times that, and those tests say nothing of a magnet's slopes."}, "notes": ["The remaining notes are on the crystal's structure and ground state.", "r²SCAN+U can choose the wrong magnetic order, or give one to a crystal that really has none.", "A U can give moments to a compound with one d electron that really has none, as it does the metal SrVO₃, and VO₂, whose ions really pair."], "values": {"gap_slope_with_pressure_meV_per_GPa": -14.5, "gap_slope_with_log_volume_eV": 2.64, "least_direct_gap_slope_with_log_volume_eV": null, "log_moment_slope_with_log_volume": 0.68, "hydrostatic_bulk_modulus_GPa": 181}, "structure": {"cell": {"a": 5.313, "b": 7.741, "c": 5.336, "beta": 90.1}, "sites": [["Sr", "1a", 0.0023, 0, -0.0004], ["Ca", "1a", 0.491, 0, 0.5027], ["Ca", "1b", 0.0506, 0.5, 0.0054], ["Ca", "1b", 0.5456, 0.5, 0.5043], ["V", "2c", 0.0192, 0.2525, 0.5052], ["V", "2c", 0.5206, 0.2531, 0.0031], ["O", "1a", 0.042, 0, 0.463], ["O", "1a", 0.5144, 0, 0.0616], ["O", "1b", 0.518, 0.5, 0.9422], ["O", "1b", 0.9982, 0.5, 0.562], ["O", "2c", 0.2447, 0.2346, 0.7909], ["O", "2c", 0.294, 0.2843, 0.2927], ["O", "2c", 0.738, 0.2193, 0.7022], ["O", "2c", 0.7968, 0.2789, 0.2058]], "relaxed_in": "r²SCAN+U (U = 1 eV on V)", "starting_structure": "a calculated one from the Materials Project"}, "ground_state": {"method": "r²SCAN+U", "program": "dft", "energy_above_hull_meV_per_atom": 20, "band_gap_eV": 0.3, "magnetic_order": "antiferromagnetic"}, "notes_on_the_results": {"notes": ["With 1% less and more volume (steps of 0.01 in ln V), and the shape and atoms relaxed, in the same magnetic order, the pressure changes by +1.86 and −1.77 GPa, which is a bulk modulus of 181 GPa. Each 1% of volume changes a by 0.29%, b by 0.38% and c by 0.33%, and the angles too.", "The r²SCAN+U gap changes by −25 meV when squeezed and by +27 meV when stretched, so dE/d ln V is 2.64 eV and dE/dP is −14.5 meV per GPa.", "The least direct gap is given no slope, since the cell folds the bands of a smaller one.", "The integral of the spin density's size, which is 0.22 μB per atom, changes by −0.68% when squeezed and by +0.68% when stretched, so d ln m/d ln V is 0.68."]}, "run_times": {"this_property": ["r²SCAN+U relaxation in a fixed cell, 7 runs (20 atoms, 200 k-points, spin-polarised): from 85 s (2 steps) to 4.3 min (7 steps) on 16 vCPUs (AMD EPYC), summing to 24 min.", "r²SCAN+U single point with band energies, 3 runs (20 atoms, 200 k-points, bands at 101 k-points, spin-polarised): 76 to 94 s each on 16 vCPUs (AMD EPYC), summing to 4.3 min.", "Together these used 7.6 vCPU-hours."]}}